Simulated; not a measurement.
{"formula": "B", "space_group": "Pnnm", "property": "orbital make-up of the electronic states", "method": {"name": "r²SCAN, with Löwdin's projections of the states", "program": "our DFT code", "known_error": "In our tests on 61 crystals, our DFT code and VASP agreed within 0.05 eV on a centre and 1 point on a share nine times in ten, but another choice of orbitals often changes a share by 10 to 60% of itself, and typically moves a centre by 0.1 eV, or by 0.3 for an early metal's d and 0.7 for a metal's p."}, "notes": ["Our DFT code projects the states on free atoms' orbitals, made orthogonal by Löwdin's method, and our own script averages over energy, so counts and shares are approximate.", "A shell's centre is the mean energy of the middle 80% of its filled states, over all its element's atoms, and its marks are the means around their 10% and 90% points. Its count includes its share of the bonds, so a formally empty shell has one too.", "Energies are from the valence-band top, and states are counted down to −17 eV. A shell may have gaps between its marks, so its centre is a mean and needn't be a level. Weight in a distant band can pull a mark far out, and the centre too.", "The shares of the highest filled and the lowest empty state are means over any states that are degenerate with them. Those within 0.3 eV can differ, since a flatter band nearby can outweigh that state.", "The rest of the states lies in shells that aren't named, such as most elements' outer s, or in no orbital, as between the atoms.", "The remaining notes are on the crystal's structure and ground state.", "A real form can lie above another if it is made at high pressure or temperature. DFT can also misrank two forms, as r²SCAN puts rutile above anatase, and hcp Co above bcc.", "The gap in r²SCAN is typically 20 to 30% too narrow, by our tests."], "caution": "The crystal's structure or ground state is in some doubt; see the notes after the results.", "structure": {"cell": {"a": 5.031, "b": 5.6, "c": 6.935}, "sites": [["B", "4g", 0.1479, 0.2292, 0], ["B", "4g", 0.3302, 0.9807, 0], ["B", "4g", 0.3357, 0.4924, 0], ["B", "8h", 0.1531, 0.4072, 0.2081], ["B", "8h", 0.1606, 0.7192, 0.1253]], "relaxed_in": "r²SCAN", "starting_structure": "a calculated one from the Materials Project"}, "values": {"filled_shells": {"B 2p": {"electrons_per_atom": 2.3, "centre_eV": -5.43, "lower_mark_eV": -12.0, "upper_mark_eV": -1.5}}, "shares_within_0.3_eV_of_the_valence_band_top_percent": {"B 2p": 93, "the rest": 7}, "shares_within_0.3_eV_of_the_conduction_band_bottom_percent": {"B 2p": 83, "the rest": 17}, "shares_of_the_highest_filled_state_percent": {"B 2p": 94, "the rest": 6}, "shares_of_the_lowest_empty_state_percent": {"B 2p": 83, "the rest": 17}}, "ground_state": {"method": "r²SCAN", "program": "our DFT code", "energy_above_hull_meV_per_atom": 29, "magnetic_order": "none"}, "notes_on_the_results": {"notes": ["The remaining notes are on the crystal's structure and ground state.", "Another structure of this formula, a measured one (COD 9017847) in space group R-3m, lies 29 meV per atom below the crystal."]}, "run_times": {"this_property": ["Our DFT code, r²SCAN single point with density of states (28 atoms, 100 k-points, 880-point k-mesh for the density of states): 24 s on 16 vCPUs (Intel Xeon)."]}}